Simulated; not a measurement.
{"material": "amorphous Sb₄₈In₂₀Se₃₂", "family": "infrared chalcogenide glasses", "design": {"base": "Sb", "second": "In", "second_percent": 20, "third": "Se", "third_percent": 32, "fourth": null, "fourth_percent": 0}, "nominal_atomic_percent": {"In": 20.0, "Sb": 48.0, "Se": 32.0}, "method": "One cell of this glass, which learned potentials quenched from the melt and DFT then relaxed. One cell's values scatter about the glass's. The melts were cooled under a load, which was chosen to bring six trial glasses near their measured densities. So fast a quench leaves more disorder than a real glass has, and the composition may really crystallise or unmix. The cells were relaxed in r²SCAN+rVV10 at one k-point, without spin, first by VASP and then more tightly by our DFT code, which moved this cell's atoms by up to 0.98 Å. The density, the neighbours, the spectrum and HSE06's levels are our DFT code's, of the cells as it left them. The moduli, the formation energy and any dielectric constant are VASP's, of the cells as VASP had left them. A cell counts as relaxed if no force is over 0.15 eV/Å. A learned potential proposes how the ions follow a strain or a field, and directions in which it slides are pinned. That can leave one cell's modulus a fifth too high. The moduli are Voigt's averages, an upper bound. Neighbours are counted within 0.4 Å of the sum of their covalent radii but not across four-membered rings, and their means are over the atoms. The mean bond length averages each kind of bond's median. The formation energy is from the elements' crystals and molecules, whose runs had their own cutoff and k-meshes, with no correction. The electrons' responses are plain r²SCAN's. The spectrum is our DFT code's, of independent electrons on a 2×2×2 mesh, with the empty bands raised by HSE06's shift. Tauc's line is fitted where α is 100,000 to 400,000 per cm. The index is at 1550 nm, from that spectrum alone. The index leaves out the defects' absorption, below the Tauc gap or under 0.25 eV in r²SCAN. A nearly gapless cell's index can be a fifth from the others'. In plain r²SCAN this cell's gap is 0.41 eV at Γ, but 0.13 eV on the spectrum's mesh, so a gap at Γ overstates its band gap.", "check_against_measurements": {"summary": "Against measurements on chalcogenide films and glasses, this method's mean error, and its root-mean-square error in a change, were: density 3% low and 4% (32 cases, and 1 with no value); Young's modulus 14% low and 20% (32 cases); index 7% high and 11% (18 cases); dielectric constant κ 4% high and 24% (8 cases, and 2 with no value); Tauc gap 22% low and 29% (27 cases). Over amorphous materials of all sorts, they were 1% high and 2% for 50 bond lengths, and 1% high and 13% for 53 coordination numbers. Between like materials the Tauc gap did no better than predicting no change. There were too few cases to judge dielectric constant κ. No formation energy or thermal conductivity was compared. The check didn't have our DFT code's relaxation, spectra and levels, so the errors with those are untested.", "properties": {"density": {"bar": "met", "least_change_taken_as_resolved": "10%"}, "Young's modulus": {"bar": "missed, with an error in a change of 20%, against a bar of 13% and 44% for predicting no change", "least_change_taken_as_resolved": "22%"}, "refractive index": {"bar": "missed, with an error in a change of 11%, against a bar of 3.5% and 22% for predicting no change", "least_change_taken_as_resolved": "13%"}, "mean bond length": {"bar": "missed, with an error in a change of 2.7% among films, against a bar of 2% and 22% for predicting no change", "least_change_taken_as_resolved": "4%"}, "mean coordination number": {"bar": "missed, with an error in a change of 13% (15% among films), against a bar of 10% and 69% for predicting no change", "least_change_taken_as_resolved": "17%"}}, "failed": {"Tauc gap, between like materials": "an error in a change of 29%, against a bar of 9% and 24% for predicting no change"}}, "atoms_in_the_cell": {"In": 20, "Sb": 48, "Se": 32}, "density_g_per_cm3": 5.903, "youngs_modulus_gpa": null, "mean_coordination": 3.34, "mean_bond_length_angstrom": 2.797, "formation_energy_ev_per_atom": -0.149, "refractive_index": 4.895, "tauc_gap_ev": 0.431, "bulk_modulus_gpa": null, "shear_modulus_gpa": null, "hse06_gap_between_levels_at_gamma_ev": 0.547, "failures": [], "structure_from_the_learned_potential": {"cubic_cell_side_angstrom": 14.286, "positions_angstrom": {"In": [[1.619, 11.05, 2.787], [13.313, 13.71, 0.969], [11.63, 2.89, 2.395], [6.167, 2.986, 5.65], [9.727, 6.947, 8.923], [6.941, 6.974, 10.487], [7.775, 14.013, 0.717], [9.826, 13.05, 9.193], [10.819, 10.64, 0.762], [0.854, 7.545, 5.706], [7.81, 11.103, 12.116], [5.063, 12.111, 1.683], [12.927, 0.218, 8.236], [6.192, 12.034, 8.822], [0.415, 2.655, 13.631], [1.23, 1.132, 6.336], [8.409, 7.254, 0.848], [8.275, 11.272, 5.265], [2.603, 11.352, 12.736], [4.369, 6.716, 6.681]], "Sb": [[1.095, 6.97, 0.214], [0.39, 4.336, 11.015], [5.266, 10.47, 5.301], [5.107, 8.767, 13.465], [11.904, 4.613, 10.284], [12.971, 4.609, 0.49], [11.151, 7.616, 12.226], [12.715, 1.343, 4.622], [13.58, 3.989, 6.906], [5.836, 0.704, 13.077], [7.81, 3.195, 0.989], [4.791, 13.429, 5.735], [3.782, 9.406, 7.557], [9.534, 2.847, 7.594], [7.073, 5.425, 2.636], [3.405, 2.766, 4.834], [14.272, 11.382, 11.607], [0.576, 6.245, 8.177], [3.345, 1.474, 8.764], [8.168, 9.416, 2.831], [12.575, 8.427, 8.641], [10.491, 12.105, 3.328], [10.758, 1.249, 12.604], [10.505, 0.518, 1.068], [6.588, 7.848, 4.684], [11.395, 10.241, 10.983], [14.143, 12.014, 6.672], [2.401, 4.72, 3.02], [7.513, 4.826, 12.899], [14.01, 7.09, 11.995], [13.244, 12.968, 3.742], [13.985, 4.406, 4.054], [8.377, 1.93, 4.065], [8.508, 8.703, 6.596], [11.938, 9.867, 4.437], [4.647, 4.818, 13.371], [3.573, 4.02, 10.109], [2.192, 0.222, 11.093], [13.887, 8.846, 1.916], [10.282, 0.604, 5.898], [7.754, 2.276, 11.634], [3.297, 0.93, 2.627], [6.512, 3.868, 9.391], [11.634, 10.733, 7.18], [10.938, 5.087, 6.456], [10.843, 4.113, 12.938], [11.233, 7.798, 0.772], [0.753, 9.024, 10.13]], "Se": [[11.216, 2.201, 9.486], [13.284, 6.902, 3.989], [6.642, 5.345, 6.798], [6.34, 9.37, 8.51], [7.268, 13.351, 10.796], [8.005, 8.412, 12.677], [2.909, 12.929, 0.511], [7.763, 13.162, 7.003], [5.3, 2.519, 0.746], [3.041, 6.917, 4.286], [2.441, 13.369, 4.421], [10.286, 11.985, 12.846], [13.48, 0.424, 12.814], [0.846, 1.676, 1.977], [4.882, 10.679, 11.612], [0.51, 1.769, 9.781], [2.6, 9.166, 0.116], [2.847, 4.756, 7.634], [9.083, 10.174, 9.797], [4.244, 9.993, 2.973], [9.792, 4.214, 3.914], [2.849, 2.1, 12.752], [6.035, 1.632, 8.036], [3.791, 12.668, 8.041], [6.45, 13.844, 3.077], [0.61, 12.403, 9.251], [4.927, 6.302, 1.231], [4.335, 7.061, 11.676], [7.274, 11.365, 0.483], [13.462, 11.015, 0.219], [1.411, 10.103, 5.701], [10.008, 8.074, 4.281]]}}, "structure_relaxed_by_dft": {"cubic_cell_side_angstrom": 14.424, "positions_angstrom": {"In": [[1.629, 11.001, 2.999], [13.113, 13.643, 0.518], [11.519, 2.734, 2.369], [6.194, 2.954, 5.728], [9.901, 6.983, 8.977], [7.084, 6.832, 10.561], [7.724, 13.997, 0.849], [9.89, 13.31, 9.382], [10.823, 10.677, 0.732], [1.007, 7.793, 5.802], [7.708, 11.108, 12.116], [5.075, 12.056, 1.651], [13.657, 0.834, 8.226], [6.42, 12.244, 8.719], [0.455, 2.674, 13.708], [1.285, 1.242, 6.129], [8.454, 6.898, 0.834], [8.119, 11.467, 5.052], [2.479, 11.495, 12.86], [4.5, 6.742, 6.81]], "Sb": [[0.983, 7.092, 0.282], [0.435, 4.674, 11.388], [5.33, 10.513, 5.377], [4.974, 8.841, 13.567], [12.123, 4.706, 10.575], [13.004, 4.431, 0.609], [10.774, 7.674, 12.274], [13.185, 1.326, 4.289], [13.772, 4.287, 7.064], [5.72, 0.612, 13.471], [7.688, 2.966, 1.599], [4.627, 13.475, 5.834], [4.014, 9.418, 7.827], [10.049, 2.709, 7.493], [6.933, 5.46, 2.756], [3.465, 2.736, 4.829], [14.305, 11.665, 11.575], [0.654, 6.519, 8.266], [3.556, 1.537, 8.739], [8.209, 9.242, 2.874], [12.727, 8.474, 8.725], [10.627, 12.227, 3.201], [10.419, 1.425, 12.613], [10.433, 0.502, 0.889], [6.69, 7.96, 4.928], [11.391, 10.327, 11.23], [14.182, 12.14, 6.6], [2.286, 4.723, 3.13], [7.573, 4.929, 12.976], [13.874, 7.327, 12.277], [13.424, 13.077, 3.312], [13.996, 4.616, 4.198], [8.285, 1.771, 4.187], [8.743, 8.875, 6.623], [12.035, 10.097, 4.483], [4.713, 4.968, 13.502], [3.888, 4.065, 10.043], [2.394, 0.345, 11.13], [13.903, 8.991, 1.943], [11.443, 0.459, 6.343], [7.585, 2.222, 12.003], [3.443, 0.905, 2.609], [6.783, 3.91, 9.333], [11.75, 10.818, 7.302], [11.114, 5.221, 6.664], [10.864, 4.251, 13.172], [11.184, 7.848, 0.713], [0.648, 9.148, 10.377]], "Se": [[11.514, 2.285, 9.676], [13.515, 7.172, 4.133], [6.765, 5.261, 6.949], [6.522, 9.535, 8.631], [7.258, 13.426, 10.888], [7.978, 8.386, 12.7], [2.913, 12.979, 0.573], [8.107, 13.293, 7.005], [5.169, 2.492, 0.855], [3.121, 6.937, 4.458], [2.36, 13.477, 4.494], [10.221, 12.005, 12.95], [13.751, 0.478, 12.761], [1.186, 2.046, 1.897], [4.761, 10.732, 11.724], [0.877, 2.105, 9.909], [2.509, 9.286, 0.139], [2.923, 4.803, 7.699], [9.256, 10.424, 9.82], [4.266, 10.016, 3.046], [9.709, 3.989, 3.878], [2.99, 2.221, 12.765], [6.227, 1.56, 8.082], [3.874, 12.627, 8.214], [6.465, 13.651, 3.229], [0.369, 12.856, 9.098], [4.862, 6.378, 1.302], [4.324, 7.099, 11.79], [7.28, 11.363, 0.405], [13.497, 10.945, 14.347], [1.545, 10.367, 5.89], [10.215, 8.161, 4.266]]}}, "structure_as_vasp_had_left_it": {"cubic_cell_side_angstrom": 14.45, "positions_angstrom": {"In": [[1.782, 11.101, 3.008], [13.078, 13.728, 0.65], [11.491, 2.843, 2.283], [6.263, 2.977, 5.7], [10.069, 6.929, 9.065], [7.091, 6.867, 10.467], [7.699, 14.092, 0.85], [10.019, 13.186, 9.522], [10.942, 10.712, 0.805], [1.08, 7.797, 5.825], [7.773, 11.025, 12.244], [5.139, 12.068, 1.716], [13.212, 0.537, 8.165], [6.43, 12.19, 8.857], [0.384, 2.613, 13.787], [1.098, 1.51, 6.345], [8.506, 7.387, 0.89], [8.206, 11.473, 5.293], [2.546, 11.444, 12.929], [4.501, 6.743, 6.804]], "Sb": [[0.938, 7.148, 0.356], [0.515, 4.353, 11.288], [5.373, 10.496, 5.44], [5.044, 8.755, 13.602], [12.219, 4.689, 10.524], [13.016, 4.496, 0.528], [11.119, 7.665, 12.405], [12.916, 1.507, 4.425], [13.794, 4.294, 6.992], [5.734, 0.562, 13.382], [7.641, 3.212, 1.098], [4.619, 13.415, 5.848], [4.02, 9.406, 7.88], [9.833, 2.917, 7.568], [6.93, 5.6, 2.45], [3.485, 2.742, 4.882], [14.426, 11.657, 11.602], [0.687, 6.484, 8.276], [3.479, 1.502, 8.741], [8.315, 9.428, 2.995], [12.796, 8.51, 8.742], [10.653, 12.302, 3.296], [10.539, 1.36, 12.581], [10.405, 0.555, 0.878], [6.807, 7.949, 4.945], [11.489, 10.347, 11.287], [14.327, 12.203, 6.669], [2.323, 4.689, 3.111], [7.464, 4.677, 12.972], [14.042, 7.171, 12.264], [13.407, 13.289, 3.475], [14.02, 4.691, 4.123], [8.453, 1.955, 4.138], [8.844, 8.833, 6.683], [12.146, 10.216, 4.561], [4.55, 4.908, 13.336], [3.905, 4.014, 10.07], [2.275, 0.279, 11.108], [14.027, 9.203, 2.032], [10.625, 0.718, 5.914], [7.594, 2.085, 11.778], [3.428, 0.898, 2.662], [6.771, 3.832, 9.308], [11.866, 10.917, 7.407], [11.14, 5.271, 6.595], [10.888, 4.242, 13.091], [11.323, 7.865, 0.818], [0.698, 9.098, 10.432]], "Se": [[11.464, 2.306, 9.611], [13.588, 7.254, 4.159], [6.778, 5.315, 6.93], [6.554, 9.46, 8.679], [7.332, 13.356, 11.013], [7.984, 8.301, 12.791], [2.891, 12.897, 0.683], [8.213, 13.286, 7.239], [5.132, 2.489, 0.699], [3.179, 6.913, 4.431], [2.357, 13.508, 4.497], [10.294, 11.997, 13.019], [13.568, 0.487, 12.813], [1.122, 2.002, 2.004], [4.834, 10.733, 11.776], [0.683, 1.95, 9.83], [2.559, 9.232, 0.132], [2.921, 4.796, 7.743], [9.297, 10.315, 9.944], [4.336, 9.981, 3.082], [9.667, 4.222, 3.666], [2.867, 2.084, 12.814], [6.148, 1.522, 8.02], [3.897, 12.603, 8.254], [6.444, 13.773, 3.234], [0.509, 12.806, 9.2], [4.759, 6.383, 1.084], [4.363, 7.112, 11.713], [7.368, 11.403, 0.483], [13.605, 11.071, 0.032], [1.629, 10.384, 5.931], [10.328, 8.262, 4.315]]}}, "notes_on_the_results": {"why_null": "Values of youngs_modulus_gpa, bulk_modulus_gpa and shear_modulus_gpa that aren't known to be sound are left out."}, "run_times": ["melt and quench on a learned NEP in LAMMPS, and an anneal on PET-MAD-S 1.6, 6 runs (100 atoms): 718 to 1,054 s each on 4 vCPUs (Intel Xeon).", "r²SCAN+rVV10 relaxation in our DFT code, 6 runs (100 atoms): 172 to 511 s each on 8 vCPUs (AMD EPYC, Intel Xeon).", "r²SCAN optical spectrum and HSE06 levels in our DFT code, 6 runs (100 atoms): 118 to 199 s each on 16 vCPUs (AMD EPYC, Intel Xeon)."]}